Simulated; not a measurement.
{"formula": "Y4AgC2", "space_group": "Cmcm", "property": "Bader charges", "method": {"name": "r²SCAN, with Bader's analysis of the density", "program": "our DFT code", "known_error": "In our tests on over 100 crystals, our DFT code's and VASP's mean charges of an element differed by 0.01 e in the median, and by about 0.3 e at most, in perchlorates, where our DFT code's match a calculation with all the electrons."}, "notes": ["Sites are numbered by element in the order of the structure's list, and are given only where an element's atoms differ by 0.05 e or more.", "A Bader charge is not an oxidation state: in a salt it's usually smaller, and in an alloy it also counts how the atoms share the space.", "Our own script averages the atoms' charges, and gives any maximum of the density on a bond between two like atoms of a non-metal or metalloid to those atoms.", "Electrons between the atoms, as in an electride, count as an atom's unless the density has a maximum there."], "caution": "The crystal's structure or ground state is in some doubt; see the notes after the results.", "values": {"mean_charges_e": {"Y": 1.6, "Ag": -1.77, "C": -2.31}, "charges_of_unlike_sites_e": {"Y1": 1.8, "Y2": 1.34, "Y3": 1.63}, "mean_basin_volumes_Å3": {"Y": 17.2, "Ag": 35.7, "C": 21.9}}, "structure": {"cell": {"a": 3.701, "b": 12.258, "c": 13.084}, "sites": [["Y", "4a", 0, 0, 0], ["Y", "4c", 0, 0.4244, 0.25], ["Y", "8f", 0, 0.2624, 0.6028], ["Ag", "4c", 0, 0.1138, 0.25], ["C", "8f", 0, 0.3644, 0.0619]], "relaxed_in": "r²SCAN", "starting_structure": "a calculated one from the Alexandria database"}, "ground_state": {"method": "r²SCAN", "program": "our DFT code", "energy_above_hull_meV_per_atom": 76, "magnetic_order": "ferromagnetic", "kind_of_order_is_decided_in_this_method": false}, "notes_on_the_results": {"notes": ["The remaining notes are on the crystal's structure and ground state.", "The magnetic order is undecided, since a rougher run with opposed spins, which are slight within the atomic spheres, ended near or below parallel spins and wasn't followed up. DFT often gives a metal weak moments that the real one lacks, so this one's may not be real."]}, "run_times": {"this_property": ["Our DFT code, r²SCAN single point with Bader charges (14 atoms, 324 k-points, spin-polarised): 63 s on 16 vCPUs (AMD EPYC)."]}}